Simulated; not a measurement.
{"formula": "Bi2AlSe2BrCl4", "space_group": "P-1", "property": "surface energy and band edges", "of": {"face": "(1 0 1)", "terminations": ["half a plane of Br, with Cl at 1.41 Å beneath it as cut", "half a plane of Br, with Cl at 1.41 Å beneath it as cut"]}, "method": {"name": "r²SCAN+rVV10 on a slab, with HSE06 for the band edges that are marked so", "program": "dft", "known_error": "In our tests on ten faces, ionisation energies were on average 0.4 eV off in HSE06 and 0.8 in r²SCAN, and up to 1.1 and 1.7 too low (MgO), and seven faces' affinities 0.3 and 0.4 eV off on average, and up to 0.9 and 1.2; the surface energy is untested."}, "notes": ["Layers, chains or molecules can stay where the learned potential left them, with forces under the limit, so the outer atoms' moves are unsure.", "The cut leaves half of one plane on each side, and a face that ends in a whole plane can have very different values.", "The cut breaks 4.3 Bi–Br (3.17 to 3.23 Å) bonds per nm², for the two new faces together.", "The slab's two sides end in the same planes, but their atoms may lie differently, so its energy and stress are their means, and any pair of numbers has one for each.", "The slab is bare and stoichiometric. A learned potential (PET-OMat) chose its cut and starting positions, from which r²SCAN+rVV10 relaxed it, with its middle held. A reconstruction may have been missed.", "The remaining notes are on the crystal's structure and ground state.", "Without spin–orbit coupling, the gap in r²SCAN+rVV10 of a compound of Pb, Bi or Po can be far wider than the real one, as it is in PbTe and Bi₂Te₃.", "With spin–orbit coupling a gap in r²SCAN+rVV10 is usually too narrow, so it needn't be nearer the real one than the gap without."], "values": {"mean_surface_energy_J_per_m2": 0.18, "ionisation_energy_eV": [6.64, 6.64], "electron_affinity_eV": [5.17, 5.17], "ionisation_energy_hse06_eV": [6.93, 6.92], "electron_affinity_hse06_eV": [5.1, 5.1], "mean_tensile_surface_stress_averaged_over_directions_N_per_m": 0.1, "outer_atoms_move_out_from_slab_middle_A": [{"Br": -0.13}, {"Br": -0.13}]}, "structure": {"cell": {"a": 6.827, "b": 8.217, "c": 11.319, "alpha": 68.86, "beta": 73.73, "gamma": 72.49}, "sites": [["Bi", "2i", 0.2786, 0.1208, 0.1235], ["Bi", "2i", 0.2788, 0.6133, 0.1309], ["Al", "2i", 0.1646, 0.2285, 0.4624], ["Se", "2i", 0.4316, 0.7103, 0.8652], ["Se", "2i", 0.4392, 0.2104, 0.8562], ["Br", "1a", 0, 0, 0], ["Br", "1c", 0, 0.5, 0], ["Cl", "2i", 0.051, 0.1534, 0.6668], ["Cl", "2i", 0.0604, 0.6487, 0.6618], ["Cl", "2i", 0.3353, 0.9888, 0.4095], ["Cl", "2i", 0.3493, 0.4229, 0.4154]], "relaxed_in": "r²SCAN+rVV10", "starting_structure": "a measured one from the Crystallography Open Database", "slab": {"atoms": 120, "thickness_A": 17.9, "surface_cell": {"a": 11.46, "b": 16.43, "gamma": 100.2}}}, "ground_state": {"method": "r²SCAN+rVV10", "program": "dft", "energy_above_hull_meV_per_atom": 0, "magnetic_order": "none"}, "notes_on_the_results": {"notes": ["The values leave out spin–orbit coupling, which takes the crystal's gap from 1.47 to 0.80 eV, and can move both band edges.", "Another cut of this face gives 0.22 J/m²."]}, "run_times": {"this_property": ["The learned potential PET-OMat, first guess at the structure, which DFT may not use (20 atoms): 10 s on 4 vCPUs (Intel Xeon).", "The learned potential PET-OMat, screening and relaxations of candidate slabs, 3 runs (at most 128 atoms): from 2.2 min (1 face) to 8.5 min (16 faces) on 16 vCPUs, summing to 14 min.", "r²SCAN+rVV10 relaxation in a fixed cell, 2 runs (cell with vacuum): 4 s (20 atoms, 6 k-points, 9 steps) and 6 s (80 atoms, 2 k-points, 6 steps) on one H100 GPU.", "r²SCAN+rVV10 single point, 3 runs: from 16 s (20 atoms, 3×3×3 k-mesh) to 44 s (40 atoms, 20 k-points) on 4 vCPUs (Intel Xeon), summing to 88 s.", "r²SCAN+rVV10 single point (80 atoms, 4 k-points, cell with vacuum): 5 s on one H100 GPU.", "r²SCAN+rVV10 relaxation in a fixed cell, 8 runs (cell with vacuum): from 35 s (40 atoms, 6 k-points, 8 steps) to 3.1 min (120 atoms, 3 k-points, 8 steps) on 16 vCPUs (AMD EPYC), summing to 18 min.", "r²SCAN+rVV10 single point, 15 runs: from 15 s (40 atoms, 16 k-points) to 2.8 min (120 atoms, 8 k-points, cell with vacuum) on 16 vCPUs (AMD EPYC), summing to 16 min.", "r²SCAN+rVV10 single point (20 atoms, 4 k-points, cell with vacuum): 21 s on 4 vCPUs (AMD EPYC).", "r²SCAN+rVV10 single point with band energies, 7 runs: from 7 s (20 atoms, 18 k-points, bands at 1 k-point) to 7.6 min (120 atoms, 4 k-points, bands at 14 k-points, cell with vacuum) on 16 vCPUs (AMD EPYC), summing to 22 min.", "HSE06 single point with band energies (20 atoms, 30 k-points, bands at 2 k-points): 30 s on 32 vCPUs (AMD EPYC).", "HSE06 single point, 5 runs (cell with vacuum): from 37 s (20 atoms, 4 k-points) to 3.9 min (80 atoms, 2 k-points) on 16 vCPUs (AMD EPYC), summing to 14 min.", "Together these used 23 vCPU-hours and 15 s of an H100.", "These runs were for 5 cuts of its faces together."]}}